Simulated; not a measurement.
{"formula": "C13H20N2O", "space_group": "P-1", "property": "point defect", "of": {"defect": "H vacancy", "site": ["H", "2i", 0.0857, 0.2262, 0.514]}, "method": {"name": "HSE06 supercell at one k-point, with the atoms held where r²SCAN+rVV10 left them after a search in PBEsol, and corrected for its size", "program": "VASP 6.6.1, with our DFT code for the band gap and the permittivities, and pydefect 0.10.1 for the correction"}, "notes": ["The remaining notes are on the crystal's structure and ground state.", "In a crystal of molecules, the gap in r²SCAN+rVV10 was typically 35 to 45% narrower than by G₀W₀ in our tests."], "caution": "Some of these results are doubtful; see the notes after them.", "structure": {"cell": {"a": 6.942, "b": 8.027, "c": 10.861, "alpha": 89.12, "beta": 87.48, "gamma": 67.04}, "sites": [["C", "2i", 0.096, 0.2055, 0.2237], ["C", "2i", 0.1454, 0.7056, 0.7964], ["C", "2i", 0.1772, 0.6053, 0.9201], ["C", "2i", 0.1994, 0.2007, 0.4363], ["C", "2i", 0.2024, 0.3397, 0.2365], ["C", "2i", 0.1994, 0.3736, 0.3754], ["C", "2i", 0.2043, 0.8081, 0.2443], ["C", "2i", 0.2061, 0.9217, 0.3525], ["C", "2i", 0.2297, 0.8514, 0.8047], ["C", "2i", 0.2637, 0.5712, 0.6937], ["C", "2i", 0.2653, 0.9331, 0.9078], ["C", "2i", 0.3328, 0.0709, 0.8671], ["C", "2i", 0.3373, 0.0689, 0.7401], ["H", "2i", 0.0769, 0.8745, 0.183], ["H", "2i", 0.0598, 0.4899, 0.4044], ["H", "2i", 0.081, 0.6926, 0.9946], ["H", "2i", 0.0857, 0.2262, 0.514], ["H", "2i", 0.1252, 0.4639, 0.1849], ["H", "2i", 0.137, 0.4872, 0.9151], ["H", "2i", 0.1672, 0.1151, 0.1456], ["H", "2i", 0.1956, 0.6838, 0.2798], ["H", "2i", 0.2147, 0.4575, 0.6941], ["H", "2i", 0.2409, 0.6332, 0.6024], ["H", "2i", 0.2436, 0.8974, 1.0019], ["H", "2i", 0.2648, 0.9062, 0.6132], ["H", "2i", 0.3412, 0.5585, 0.9439], ["H", "2i", 0.3529, 0.7728, 0.1916], ["H", "2i", 0.3347, 0.3999, 0.4019], ["H", "2i", 0.3535, 0.1162, 0.4694], ["H", "2i", 0.3634, 0.2763, 0.1995], ["H", "2i", 0.3757, 0.1585, 0.9245], ["H", "2i", 0.3833, 0.1483, 0.6731], ["H", "2i", 0.4312, 0.5168, 0.7094], ["O", "2i", 0.2689, 0.8473, 0.4526], ["N", "2i", 0.15, 0.1012, 0.3386], ["N", "2i", 0.2755, 0.9356, 0.7035]], "relaxed_in": "r²SCAN+rVV10", "starting_structure": "a measured one from the Crystallography Open Database"}, "values": {"host_band_gap_eV": 5.29, "stable_charges": [1, 0, -1], "transition_levels": [{"charges": "+1/0", "above_valence_band_eV": 0.84, "below_conduction_band_eV": 4.44}, {"charges": "0/-1", "above_valence_band_eV": 3.99, "below_conduction_band_eV": 1.29}]}, "ground_state": {"method": "r²SCAN+rVV10", "program": "our DFT code", "energy_above_hull_meV_per_atom": 108, "magnetic_order": "none"}, "notes_on_the_results": {"notes": ["Charges from +3 to −1 were calculated, in a supercell of 216 atoms whose images lie 12.5 Å apart. There, at one mean-value k-point, away from Γ, VASP relaxed ten defect structures with PBEsol, and then, with r²SCAN+rVV10, the best at each charge that the defect held. A relaxation stops, often at its first step in the second functional, once it is predicted to gain under 4 meV more in the first or 8 meV in the second, and that gain is counted. One that runs out of steps may have up to 50 meV left. The size correction (after Kumagai and Oba) uses a static permittivity of 2.9 to 3.1 by axis. Of three sites it is on the one that is lowest at a charge of +1, by 0.69 and 2.55 eV in PBEsol. Its other charges were started only there, and on another site its levels may differ. Of the 20 sites that H has, only three were calculated.", "VASP then ran HSE06 on three of the defect's structures and on the perfect cell, with the atoms held. Those are the states that were stable in r²SCAN or might become so, and the hybrid hasn't tested any other charge. The valence-band top is the perfect cell's highest level, moved by r²SCAN's step from its k-point to the true top, and the gap of 5.3 eV is HSE06's by our DFT code.", "As the Fermi level rises through the gap, the defect's charge goes from +1 to 0, then −1. (+1/0) lies 0.84 eV above the valence-band top and 4.44 eV below the conduction-band bottom. (0/−1) lies 3.99 eV above the valence-band top and 1.29 eV below the conduction-band bottom.", "Counting from the valence-band top, the study from r²SCAN+rVV10's energies, in the same gap, has (+1/0) at 0.71 eV; (0/−1) at 3.91 eV.", "At a charge of +1, its nearest C (at first 1.09 Å away) moves about 0.45 Å outwards. At a charge of 0, with one unpaired electron and 62% of the atoms' spin on one C, its nearest C (at first 1.09 Å away) moves about 0.1 Å outwards. At a charge of −1, its nearest C (at first 1.09 Å away) moves about 0.1 Å inwards.", "HSE06 often makes so wide a gap too narrow, by a few tenths of an eV or, in the widest, by over 2 eV, so levels may lie further from one edge or both than is given, and one just inside the true gap may be missed.", "The remaining notes are on the crystal's structure and ground state.", "Its volume ends 6% smaller than in the measured structure from which it began. The calculation leaves out thermal and zero-point expansion."], "on_the_method": {"known_error": "This sort of defect wasn't checked systematically, but donors' levels deeper than 0.1 eV were 0.3 eV from measured ones on average, and anion vacancies' 0.5 eV."}}, "run_times": {"this_property": ["Our DFT code, r²SCAN single point, 2 runs (72 atoms): 5 s (18 k-points) and 18 s (80 k-points) on 16 vCPUs (AMD EPYC).", "Our DFT code, r²SCAN single point with band energies, 4 runs (72 atoms): from 13 s (18 k-points, bands at 46 k-points) to 25 s (48 k-points, bands at 4 k-points) on 16 vCPUs, summing to 68 s.", "Our DFT code, HSE06 single point with band energies (72 atoms, 12 k-points, bands at 2 k-points): 5.1 min on 16 vCPUs (Intel Xeon).", "Our DFT code, r²SCAN DFPT Γ-point phonons, permittivity and Born charges with their ground state (72 atoms, 18 k-points, further k-points of its own for the field's response): 3.5 min on 16 vCPUs (Intel Xeon).", "pydefect, finite-size charge corrections, 11 runs: 2 to 4 s each on 4 vCPUs, summing to 28 s.", "Its runs, timed or not, include those on the perfect crystal, and the semilocal search for the defect's structures."]}}